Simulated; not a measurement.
{"formula": "SrBPO5", "space_group": "P3_121", "property": "large polarons", "method": {"name": "r²SCAN, by Fröhlich's model and Feynman's solution of it, from the band masses, the Born charges and the vibrations at Γ", "program": "dft", "known_error": "In our tests on six simple semiconductors and halides, the electrons' coupling lay within 20% of the value that follows from measurements in five (listed by Devreese, arXiv:cond-mat/0004497) and was half of it in CuCl (whose measured phonon we took from memory), and holes, edges of d or f bands and compounds of Pb, Bi or Po weren't tested."}, "notes": ["Masses are in electron masses, at the polar phonons' energy from each band edge, and α is the Fröhlich coupling. The model leaves out short-range forces, which can trap a carrier whatever its α.", "The remaining notes are on the crystal's structure and ground state.", "The gap in r²SCAN is typically 20 to 30% too narrow, by our tests."], "caution": "Some of these results are doubtful; see the notes after them.", "structure": {"cell": {"a": 6.864, "c": 6.823}, "sites": [["Sr", "3a", 0.3936, 0, "1/3"], ["B", "3a", 0.9013, 0, "1/3"], ["P", "3b", 0.4048, 0, "5/6"], ["O", "3b", 0.9558, 0, "5/6"], ["O", "6c", 0.1382, 0.5869, 0.3118], ["O", "6c", 0.1499, 0.3373, 0.0387]], "relaxed_in": "r²SCAN", "starting_structure": "a measured one from the Crystallography Open Database"}, "values": {"electron_frohlich_coupling": 2.86, "electron_polaron_binding_meV": 174, "electron_polaron_mass_m_e": 0.89, "hole_frohlich_coupling": 5.78, "hole_polaron_binding_meV": null, "hole_polaron_mass_m_e": null, "mean_longitudinal_polar_phonon_meV": 58}, "ground_state": {"method": "r²SCAN", "program": "dft", "energy_above_hull_meV_per_atom": 0, "magnetic_order": "none"}, "notes_on_the_results": {"notes": ["ε∞ is 2.72 and ε₀ is 8.06, and 1/ε∞ − 1/ε₀, as a mean over directions, is 0.244. The longitudinal polar modes that screen most lie between 22 and 153 meV. One mean stands for them only roughly.", "Electrons, at Γ: the conductivity mass is 0.49, and α uses ⟨√m⟩² = 0.49. Summed over the polar modes, α is 2.86, and with a mean phonon of 58 meV the length √(ħ/2mω) is 11.5 Å. The polaron is bound by 174 meV, and its mass is 0.89.", "Holes, at Γ: the conductivity mass is 1.4, and α uses ⟨√m⟩² = 2.1. Summed over the polar modes, α is 5.78, and with a mean phonon of 59 meV the length √(ħ/2mω) is 5.6 Å. The polaron is bound by 377 meV, and its mass is 43. With the band's anisotropy, the coupling is taken to add to the polaron's mass as α = 7.94 would in a round band. By direction and band, the masses run from about 0.63 to 5.7 or more, so one mass stands for them only roughly. The polaron's binding and mass count as no value, since so strongly coupled a carrier may well trap itself and hop, which a large polaron's model doesn't describe."]}, "run_times": {"this_property": ["r²SCAN DFPT Γ-point phonons, permittivity and Born charges with their ground state (24 atoms, 48 k-points): 7.3 min on 16 vCPUs (AMD EPYC).", "r²SCAN single point with band energies (24 atoms, 48 k-points, bands at 56 k-points): 11 s on 16 vCPUs (AMD EPYC).", "r²SCAN single point with band energies, 3 runs (24 atoms, 48 k-points): from 12 s (bands at 4 k-points) to 50 s (bands at 26 k-points) on 4 vCPUs, summing to 87 s.", "Together these used 2.1 vCPU-hours."]}}